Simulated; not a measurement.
{"material": "amorphous Zr₇₅Al₁₃Si₁₂ oxide", "family": "amorphous high-κ oxides", "design": {"base": "Zr", "second": "Si", "second_percent": 12, "third": "Al", "third_percent": 13, "fourth": null, "fourth_percent": 0, "nitrogen": 0}, "nominal_atomic_percent": {"Al": 4.43, "O": 65.93, "Si": 4.09, "Zr": 25.55}, "method": "One cell of this glass, which learned potentials quenched from the melt and DFT then relaxed. One cell's values scatter about the glass's. Springs kept the hot anions from pairing. So fast a quench leaves more disorder than a real glass has, and the composition may really crystallise or unmix. VASP then calculated the cells in r²SCAN+rVV10 at one k-point, without spin. A learned potential proposes how the ions follow a strain or a field, and directions in which it slides are pinned. That can leave one cell's modulus a fifth too high. The moduli are Voigt's averages, an upper bound. Neighbours are counted within 1.32 times the cation's usual distance to its three nearest anions, and their means are over the cations. The mean bond length averages each kind of bond's median. The formation energy is from the elements' crystals and molecules, with no correction. The electrons' responses are plain r²SCAN's. The spectrum is of independent electrons on a finer mesh, with the empty bands raised by HSE06's shift. Tauc's line is fitted where α is 30,000 to 200,000 per cm, and no gap is given where it ends well below the cells' lowest transitions. The index is at 633 nm, from ε∞ in a finite field, with that spectrum's dispersion.", "check_against_measurements": {"summary": "Against measurements on dense films and bulk glasses of oxides and oxynitrides, this method's mean error, and its root-mean-square error in a change, were: density 1% low and 5% (45 cases); Young's modulus 18% low and 21% (29 cases); index 1% high and 3% (34 cases); dielectric constant κ 3% low and 37% (76 cases); Tauc gap 13% low and 23% (31 cases, and 1 with no value). Over amorphous materials of all sorts, they were 1% high and 2% for 50 bond lengths, and 1% high and 13% for 53 coordination numbers. No formation energy or thermal conductivity was compared.", "properties": {"density": {"bar": "met", "least_change_taken_as_resolved": "12%"}, "Young's modulus": {"bar": "missed, with an error in a change of 21% (23% among films), against a bar of 11% and 64% for predicting no change", "least_change_taken_as_resolved": "26%"}, "refractive index": {"bar": "missed, with an error in a change of 4.1% among films, against a bar of 3.5% and 19% for predicting no change", "least_change_taken_as_resolved": "7%"}, "dielectric constant κ": {"bar": "missed, with an error in a change of 37% (45% among films), against a bar of 15% and 90% for predicting no change", "least_change_taken_as_resolved": "57%"}, "Tauc gap": {"bar": "missed, with an error in a change of 23%, against a bar of 9% and 39% for predicting no change", "least_change_taken_as_resolved": "26%"}, "mean bond length": {"bar": "missed, with an error in a change of 2.7% among films, against a bar of 2% and 22% for predicting no change", "least_change_taken_as_resolved": "4%"}, "mean coordination number": {"bar": "missed, with an error in a change of 13% (15% among films), against a bar of 10% and 69% for predicting no change", "least_change_taken_as_resolved": "17%"}}}, "known_limit": "In the comparison with measurements, five of nine films with much La or Zr had a calculated κ of 1.6 to 1.8 times the measured one, though two of LaLuO₃ had a third too little. So a rise in κ that comes from adding either may not be real.", "atoms_in_the_cell": {"Al": 4, "O": 64, "Si": 4, "Zr": 25}, "density_g_per_cm3": 4.761, "youngs_modulus_gpa": 117.833, "mean_coordination": 5.788, "mean_bond_length_angstrom": 2.05, "formation_energy_ev_per_atom": -3.504, "bulk_modulus_gpa": 105.795, "shear_modulus_gpa": 44.825, "failures": [], "structure_from_the_learned_potential": {"cubic_cell_side_angstrom": 10.716, "positions_angstrom": {"Al": [[9.864, 3.445, 1.744], [3.813, 8.49, 10.005], [9.795, 7.06, 8.574], [2.999, 1.825, 6.453]], "O": [[3.391, 3.722, 1.879], [6.211, 2.647, 1.457], [8.734, 5.427, 6.49], [10.185, 7.504, 6.856], [2.107, 8.381, 9.649], [6.03, 10.644, 6.404], [8.144, 10.273, 7.846], [4.642, 3.241, 8.994], [4.587, 9.454, 0.514], [4.049, 6.741, 10.115], [2.623, 4.63, 10.115], [2.448, 7.177, 7.071], [8.742, 4.768, 2.329], [9.531, 1.756, 2.112], [1.744, 2.48, 5.35], [3.962, 1.53, 0.213], [5.558, 0.543, 9.125], [1.831, 1.381, 2.369], [1.652, 6.65, 1.25], [6.905, 7.341, 1.561], [1.566, 8.832, 5.202], [10.063, 3.578, 8.241], [4.223, 1.766, 3.59], [2.025, 9.661, 1.559], [3.442, 0.157, 6.042], [0.266, 8.299, 2.596], [9.668, 6.757, 0.846], [7.464, 0.558, 0.396], [9.638, 1.343, 9.402], [7.303, 2.303, 8.406], [0.656, 4.185, 2.286], [6.915, 4.286, 10.09], [7.337, 0.483, 4.44], [2.195, 2.076, 7.98], [9.882, 8.574, 9.38], [7.072, 2.894, 3.772], [6.337, 5.319, 4.247], [0.67, 5.174, 6.169], [10.23, 9.985, 0.59], [10.684, 10.677, 4.163], [8.669, 9.008, 5.183], [4.015, 7.197, 4.767], [1.606, 6.32, 3.876], [6.06, 4.716, 7.289], [0.861, 2.531, 10.483], [4.287, 8.845, 8.311], [7.123, 8.974, 9.915], [9.602, 6.271, 4.394], [5.386, 5.31, 1.89], [8.209, 9.863, 2.525], [3.391, 4.859, 7.353], [9.785, 1.021, 6.336], [8.231, 3.11, 6.235], [0.929, 10.0, 7.484], [3.566, 4.342, 4.335], [5.711, 0.106, 2.368], [9.384, 3.74, 0.06], [3.911, 7.346, 2.217], [8.413, 6.116, 9.166], [3.651, 9.788, 3.57], [6.299, 8.809, 4.004], [10.03, 3.452, 4.455], [0.505, 6.346, 9.289], [4.561, 2.65, 6.424]], "Si": [[10.094, 6.158, 5.954], [7.734, 9.604, 4.07], [4.707, 3.874, 7.475], [10.201, 2.81, 9.689]], "Zr": [[2.398, 6.232, 8.848], [6.076, 2.238, 10.136], [7.911, 5.697, 0.495], [10.6, 2.901, 6.243], [2.717, 2.648, 9.796], [2.75, 5.827, 5.505], [6.102, 9.734, 8.232], [2.093, 3.135, 3.337], [6.567, 9.305, 1.097], [5.253, 3.689, 3.121], [10.471, 9.692, 5.862], [2.297, 8.215, 3.252], [3.462, 5.634, 1.065], [8.209, 4.417, 4.576], [5.002, 0.119, 4.577], [0.508, 8.175, 0.253], [3.632, 0.291, 1.791], [2.574, 9.21, 6.98], [8.89, 10.321, 9.781], [0.235, 0.056, 2.29], [7.824, 4.322, 8.124], [7.494, 1.343, 2.405], [7.751, 1.174, 6.647], [10.632, 6.2, 2.591], [5.536, 6.946, 3.352]]}}, "structure_relaxed_by_dft": {"cubic_cell_side_angstrom": 10.712, "positions_angstrom": {"Al": [[9.865, 3.443, 1.747], [3.804, 8.489, 9.995], [9.788, 7.053, 8.576], [3.0, 1.822, 6.443]], "O": [[3.387, 3.714, 1.866], [6.215, 2.643, 1.465], [8.739, 5.433, 6.495], [10.181, 7.51, 6.862], [2.099, 8.368, 9.645], [6.027, 10.666, 6.407], [8.15, 10.262, 7.832], [4.647, 3.225, 8.985], [4.573, 9.443, 0.515], [4.041, 6.742, 10.112], [2.633, 4.624, 10.106], [2.44, 7.171, 7.063], [8.743, 4.76, 2.336], [9.529, 1.756, 2.109], [1.752, 2.471, 5.336], [3.974, 1.524, 0.216], [5.573, 0.521, 9.119], [1.826, 1.367, 2.354], [1.644, 6.643, 1.245], [6.894, 7.345, 1.569], [1.548, 8.832, 5.197], [10.065, 3.582, 8.237], [4.211, 1.772, 3.584], [2.017, 9.647, 1.553], [3.446, 0.16, 6.031], [0.254, 8.306, 2.594], [9.66, 6.758, 0.853], [7.456, 0.554, 0.399], [9.631, 1.353, 9.412], [7.308, 2.304, 8.411], [0.659, 4.178, 2.29], [6.909, 4.278, 10.097], [7.353, 0.475, 4.437], [2.189, 2.094, 7.966], [9.881, 8.572, 9.368], [7.072, 2.886, 3.783], [6.344, 5.319, 4.252], [0.678, 5.181, 6.172], [10.226, 9.982, 0.583], [10.661, 10.684, 4.17], [8.672, 8.976, 5.176], [4.014, 7.217, 4.788], [1.605, 6.328, 3.873], [6.061, 4.725, 7.286], [0.868, 2.539, 10.483], [4.279, 8.846, 8.306], [7.127, 8.971, 9.913], [9.608, 6.262, 4.392], [5.376, 5.316, 1.897], [8.205, 9.854, 2.517], [3.391, 4.856, 7.349], [9.781, 1.032, 6.344], [8.23, 3.122, 6.239], [0.952, 10.023, 7.479], [3.574, 4.347, 4.323], [5.708, 0.113, 2.371], [9.388, 3.753, 0.064], [3.9, 7.337, 2.231], [8.411, 6.108, 9.169], [3.645, 9.788, 3.57], [6.287, 8.819, 4.005], [10.034, 3.453, 4.459], [0.495, 6.332, 9.29], [4.56, 2.653, 6.413]], "Si": [[10.096, 6.166, 5.953], [7.738, 9.592, 4.068], [4.707, 3.875, 7.472], [10.201, 2.819, 9.687]], "Zr": [[2.387, 6.223, 8.842], [6.08, 2.218, 10.139], [7.9, 5.689, 0.5], [10.615, 2.901, 6.241], [2.725, 2.639, 9.794], [2.748, 5.827, 5.498], [6.108, 9.706, 8.214], [2.101, 3.115, 3.324], [6.556, 9.304, 1.095], [5.255, 3.682, 3.121], [10.458, 9.706, 5.875], [2.294, 8.227, 3.255], [3.454, 5.634, 1.063], [8.201, 4.419, 4.578], [5.008, 0.126, 4.57], [0.503, 8.168, 0.253], [3.627, 0.276, 1.785], [2.582, 9.205, 6.963], [8.892, 10.316, 9.774], [0.223, 0.045, 2.291], [7.823, 4.324, 8.121], [7.497, 1.342, 2.409], [7.744, 1.186, 6.657], [10.634, 6.197, 2.588], [5.528, 6.945, 3.368]]}}, "run_times": ["melt and quench on the learned potential PET-MAD-S 1.6 (with VASP's single points, to correct its pressure), 6 runs (97 to 102 atoms): 2,856 to 6,950 s each on 4 vCPUs (AMD EPYC, Intel Xeon).", "r²SCAN+rVV10 relaxation in VASP, 6 runs (97 to 102 atoms): 197 to 1,417 s each on 16 vCPUs (AMD EPYC, Intel Xeon).", "r²SCAN response to a field in VASP, 4 runs (97 to 102 atoms): 1,440 to 2,478 s each on 16 vCPUs (AMD EPYC).", "r²SCAN+rVV10 force constants in VASP, 4 runs (97 to 102 atoms): 356 to 573 s each on 16 vCPUs (AMD EPYC, Intel Xeon).", "r²SCAN+rVV10 elastic constants in VASP, 6 runs (97 to 102 atoms): 635 to 807 s each on 16 vCPUs (AMD EPYC, Intel Xeon).", "HSE06 levels in VASP, 4 runs (97 to 102 atoms): 141 to 313 s each on 16 vCPUs (AMD EPYC, Intel Xeon).", "r²SCAN optical spectrum in VASP, 4 runs (97 to 102 atoms): 466 to 817 s each on 16 vCPUs (AMD EPYC, Intel Xeon)."]}